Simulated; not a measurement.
{"formula": "C11H12N2O", "space_group": "P2_1", "property": "electric field gradients and quadrupole couplings", "method": {"name": "r²SCAN+rVV10", "program": "dft", "known_error": "In our tests on 74 crystals, 83 quadrupole couplings of various elements lay typically 10% from the measured ones, and within 25% four times in five, though small ones can be far off."}, "notes": ["The gradients are for atoms at rest. Vzz is the tensor's principal value of largest size. A coupling is the size of eQVzz/h, for the isotope's tabulated quadrupole moment Q (Stone, IAEA, INDC(NDS)-0833, 2021). A site's number counts its element's sites in the structure's order.", "Our tests had no ²H, and no ¹⁴N in a molecule. Where water or a CH₃, NH₃ or NH₄ group turns, a measured coupling is an average, and can be far smaller.", "The remaining notes are on the crystal's structure and ground state.", "In a crystal of molecules, the gap in r²SCAN+rVV10 was typically 35 to 45% narrower than by G₀W₀ in our tests."], "caution": "Some of these results are doubtful; see the notes after them.", "structure": {"cell": {"a": 6.262, "b": 7.551, "c": 9.883, "beta": 103.42}, "sites": [["C", "2a", 0.0452, 0, 0.3861], ["C", "2a", 0.042, 0.9076, 0.9304], ["C", "2a", 0.0455, 0.9695, 0.7983], ["C", "2a", 0.1567, 0.4553, 0.7211], ["C", "2a", 0.2456, 0.0541, 0.339], ["C", "2a", 0.2264, 0.8278, 0.0139], ["C", "2a", 0.2365, 0.9519, 0.75], ["C", "2a", 0.3816, 0.1802, 0.444], ["C", "2a", 0.4087, 0.1136, 0.5899], ["C", "2a", 0.4169, 0.812, 0.9651], ["C", "2a", 0.423, 0.874, 0.8338], ["H", "2a", 0.0982, 0.5313, 0.267], ["H", "2a", 0.1064, 0.4236, 0.0319], ["H", "2a", 0.1239, 0.339, 0.7796], ["H", "2a", 0.1998, 0.1125, 0.2353], ["H", "2a", 0.2018, 0.5633, 0.7958], ["H", "2a", 0.2238, 0.7767, 0.1158], ["H", "2a", 0.2943, 0.4254, 0.675], ["H", "2a", 0.2987, 0.3092, 0.4392], ["H", "2a", 0.3372, 0.9324, 0.3299], ["H", "2a", 0.4293, 0.3613, 0.2043], ["H", "2a", 0.44, 0.2473, 0.971], ["H", "2a", 0.4544, 0.7017, 0.5729], ["O", "2a", 0.432, 0.652, 0.3164], ["N", "2a", 0.0415, 0.9821, 0.5145], ["N", "2a", 0.239, 0.0122, 0.6137]], "relaxed_in": "r²SCAN+rVV10", "starting_structure": "a measured one from the Crystallography Open Database"}, "values": {"sites": {"C1": {"Vzz_1e21_V_per_m2": 3.31, "asymmetry": 0.23}, "C2": {"Vzz_1e21_V_per_m2": 2.98, "asymmetry": 0.16}, "C3": {"Vzz_1e21_V_per_m2": 2.91, "asymmetry": 0.23}, "C4": {"Vzz_1e21_V_per_m2": 0.79, "asymmetry": 0.69}, "C5": {"Vzz_1e21_V_per_m2": -0.8, "asymmetry": 0.86}, "C6": {"Vzz_1e21_V_per_m2": 3.11, "asymmetry": 0.02}, "C7": {"Vzz_1e21_V_per_m2": -3.02, "asymmetry": 0.2}, "C8": {"Vzz_1e21_V_per_m2": -0.74, "asymmetry": 0.9}, "C9": {"Vzz_1e21_V_per_m2": 3.38, "asymmetry": 0.78}, "C10": {"Vzz_1e21_V_per_m2": 2.99, "asymmetry": 0.12}, "C11": {"Vzz_1e21_V_per_m2": 2.64, "asymmetry": 0.23}, "H1": {"Vzz_1e21_V_per_m2": 2.75, "asymmetry": 0.05, "isotope": "2H", "quadrupole_coupling_size_MHz": 0.19, "highest_NQR_line_MHz": 0.145}, "H2": {"Vzz_1e21_V_per_m2": 2.87, "asymmetry": 0.06, "isotope": "2H", "quadrupole_coupling_size_MHz": 0.199, "highest_NQR_line_MHz": 0.152}, "H3": {"Vzz_1e21_V_per_m2": 2.74, "asymmetry": 0.03, "isotope": "2H", "quadrupole_coupling_size_MHz": 0.189, "highest_NQR_line_MHz": 0.143}, "H4": {"Vzz_1e21_V_per_m2": 2.74, "asymmetry": 0.05, "isotope": "2H", "quadrupole_coupling_size_MHz": 0.189, "highest_NQR_line_MHz": 0.144}, "H5": {"Vzz_1e21_V_per_m2": 2.74, "asymmetry": 0.03, "isotope": "2H", "quadrupole_coupling_size_MHz": 0.19, "highest_NQR_line_MHz": 0.144}, "H6": {"Vzz_1e21_V_per_m2": 2.86, "asymmetry": 0.05, "isotope": "2H", "quadrupole_coupling_size_MHz": 0.197, "highest_NQR_line_MHz": 0.15}, "H7": {"Vzz_1e21_V_per_m2": 2.86, "asymmetry": 0.02, "isotope": "2H", "quadrupole_coupling_size_MHz": 0.198, "highest_NQR_line_MHz": 0.149}, "H8": {"Vzz_1e21_V_per_m2": 2.57, "asymmetry": 0.03, "isotope": "2H", "quadrupole_coupling_size_MHz": 0.178, "highest_NQR_line_MHz": 0.135}, "H9": {"Vzz_1e21_V_per_m2": 2.55, "asymmetry": 0.03, "isotope": "2H", "quadrupole_coupling_size_MHz": 0.176, "highest_NQR_line_MHz": 0.133}, "H10": {"Vzz_1e21_V_per_m2": 2.94, "asymmetry": 0.07, "isotope": "2H", "quadrupole_coupling_size_MHz": 0.203, "highest_NQR_line_MHz": 0.156}, "H11": {"Vzz_1e21_V_per_m2": 2.87, "asymmetry": 0.06, "isotope": "2H", "quadrupole_coupling_size_MHz": 0.198, "highest_NQR_line_MHz": 0.152}, "H12": {"Vzz_1e21_V_per_m2": 2.75, "asymmetry": 0.02, "isotope": "2H", "quadrupole_coupling_size_MHz": 0.19, "highest_NQR_line_MHz": 0.144}, "O": {"Vzz_1e21_V_per_m2": -15.2, "asymmetry": 0.2, "isotope": "17O", "quadrupole_coupling_size_MHz": 9.42, "highest_NQR_line_MHz": 2.8}, "N1": {"Vzz_1e21_V_per_m2": -9.97, "asymmetry": 0.75, "Vzz_axis": "at 39° to its shortest bond (to C)", "isotope": "14N", "quadrupole_coupling_size_MHz": 4.93, "highest_NQR_line_MHz": 4.62}, "N2": {"Vzz_1e21_V_per_m2": -9.54, "asymmetry": 0.4, "Vzz_axis": "at 87° to its shortest bond (to C)", "isotope": "14N", "quadrupole_coupling_size_MHz": 4.71, "highest_NQR_line_MHz": 4.01}}}, "ground_state": {"method": "r²SCAN+rVV10", "program": "dft", "energy_above_hull_meV_per_atom": 197, "magnetic_order": "none"}, "notes_on_the_results": {"notes": ["By Löwdin's projections, N1's p orbital along the axis of Vzz holds 1.56 electrons, and the two across it 1.11 each on average; N2's p orbital along the axis of Vzz holds 1.57 electrons, and the two across it 1.13 each on average. These counts move charge from anions to cations, so they compare only between sites with like neighbours, and to about 0.03 electron. In our tests such counts followed large changes of a gradient, but not always those of about 10%.", "Where the asymmetry is near 1, Vzz's sign and axis say little.", "The remaining notes are on the crystal's structure and ground state.", "Its volume ends 8% smaller than in the measured structure from which it began. The calculation leaves out thermal and zero-point expansion."]}, "run_times": {"this_property": ["r²SCAN+rVV10 single point with electric field gradients (52 atoms, 90 k-points): 23 s on 16 vCPUs (AMD EPYC).", "r²SCAN+rVV10 single point (52 atoms, 90 k-points): 33 s on 16 vCPUs (AMD EPYC).", "Together these used 15 vCPU-minutes."]}}